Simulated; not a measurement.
{"formula": "Ba2Mn(PO4)2", "space_group": "P2_1/c", "property": "band gap", "method": {"name": "HSE06, without phonons or spin–orbit coupling", "program": "dft", "known_error": "We have no test on such salts of divalent manganese, and in our tests on ten ionic halides without moments, to which it gave 4 to 6 eV, HSE06 was 1.1 to 2.6 eV narrower than the measured band gap."}, "notes": ["Whether the gap is direct is judged in the zone of the magnetic cell, which is twice as large as the crystal's primitive cell and folds its bands.", "Excitations within a partly filled d shell can absorb light far below this gap.", "The remaining notes are on the crystal's structure and ground state.", "r²SCAN+U can choose the wrong magnetic order, or give one to a crystal that really has none."], "structure": {"cell": {"a": 5.32, "b": 9.019, "c": 17.102, "beta": 107.84}, "sites": [["Ba", "4e", 0.0336, 0.1571, 0.2705], ["Ba", "4e", 0.1841, 0.7027, 0.9793], ["Mn", "4e", 0.4036, 0.017, 0.1364], ["P", "4e", 0.1828, 0.0951, 0.9219], ["P", "4e", 0.426, 0.1051, 0.6627], ["O", "4e", 0.1011, 0.6505, 0.6228], ["O", "4e", 0.216, 0.5604, 0.3878], ["O", "4e", 0.2281, 0.0964, 0.0142], ["O", "4e", 0.2611, 0.0339, 0.5811], ["O", "4e", 0.2797, 0.6145, 0.833], ["O", "4e", 0.313, 0.2384, 0.1692], ["O", "4e", 0.3819, 0.197, 0.8987], ["O", "4e", 0.4009, 0.0102, 0.7356]], "relaxed_in": "r²SCAN+U (U = 1.7 eV on Mn)", "starting_structure": "a measured one from the Crystallography Open Database"}, "values": {"band_gap_eV": 5.3, "gap_type": "direct", "least_direct_gap_eV": 5.3, "sizes_of_the_largest_moments_within_atomic_spheres_μB": {"Mn": 4.24}}, "ground_state": {"method": "r²SCAN+U", "program": "dft", "energy_above_hull_meV_per_atom": 0, "band_gap_eV": 4.31, "magnetic_order": "antiferromagnetic"}, "run_times": {"this_property": ["HSE06 single point with band energies (104 atoms, 4 k-points, bands at 1 k-point, spin-polarised): 2.7 min on 32 vCPUs (AMD EPYC)."]}}